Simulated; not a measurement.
{"formula": "ZnCr2O4", "space_group": "Fd-3m", "property": "the electronic and static permittivities, Born charges and optical vibrations at Γ", "method": {"name": "the dielectric response, starting from the crystal as relaxed in PBE0", "program": "our DFT code", "run_in": "PBE0", "as_run": ["Our DFT code calculated the response to a field and the vibrations at Γ by perturbation theory in PBE0, for the relaxed crystal, in its magnetic order and averaged over that order's domains. The force constants come from a coarser k-mesh than usual, on which soft polar vibrations come out too soft."], "by_quantity": ["birefringence: PBE0, of the electrons alone, at long wavelengths; in size", "refractive index: PBE0, of the electrons alone, at long wavelengths"], "in_general": "Perturbation theory gives the electronic permittivity and, except in most magnets, the Born charges. Where it can't take the ground state's functional, another stands in. Harmonic vibrations give the ions' part. Against measurements, r²SCAN's electronic permittivity was typically 5% off (HSE06's 2%), at worst 31% high or 66% low, and the top frequency 3%. Across 120 crystals, r²SCAN's static permittivity was typically 4% off below 20, and 21% above. Our DFT code gives the electrons' response and force constants. A repeat uses VASP. Our own scripts take slopes where runs give only forces or Berry phases, impose symmetry and sum rules, find the modes, and apply Gonze and Lee's formulas."}, "caution": "Some of these results are doubtful; see the notes after them.", "structure": {"origin_choice": 2, "cell": {"a": 8.319}, "sites": [["Zn", "8a", 0.125, 0.125, 0.125], ["Cr", "16d", 0.5, 0.5, 0.5], ["O", "32e", 0.2618, 0.2618, 0.2618]], "relaxed_in": "PBE0", "starting_structure": "a measured one from the Crystallography Open Database"}, "values": {"electronic_permittivity": 4.34, "static_permittivity": 9.2, "refractive_index": 2.082, "birefringence": 0, "lowest_optical_vibration_at_Γ_in_cm⁻¹": 186, "highest_vibration_at_Γ_without_the_longitudinal_shift_in_cm⁻¹": 701, "highest_vibration_at_Γ_with_the_longitudinal_shift_in_cm⁻¹": 723}, "notes_on_the_results": {"notes": ["Our DFT code calculated the response to a field and the vibrations at Γ by perturbation theory in PBE0, for the relaxed crystal, in its magnetic order and averaged over that order's domains. The force constants come from a coarser k-mesh than usual, on which soft polar vibrations come out too soft.", "Electronic permittivity ε∞, with the ions held: 4.34. Well below the gap and above the vibrations, the mean gives a refractive index of 2.082.", "Born charges in e, as means over directions: Zn +2.33, Cr +2.99 (principal values +2.40, +2.40 and +4.16), O −2.08.", "Static permittivity, with the ions free and the cell held: 9.18. Of the 4.85 that the ions add to the mean, 3.04 comes from the vibration at 490 cm⁻¹ (kinetic energy 68% O and 32% Cr), 0.77 from that at 189 cm⁻¹ (58% Zn, 29% Cr and 13% O) and 0.62 from that at 611 cm⁻¹ (76% O and 23% Cr). The polar vibrations' mean frequency, weighted by what each adds and taken over inverse squares, is 353 cm⁻¹.", "Optical vibrations at Γ, without the longitudinal shift, in cm⁻¹: 186 (×3), 189* (×3), 214 (×3), 316 (×2), 371* (×3), 438 (×3), 460 (×2), 465 (×3), 469, 490* (×3), 500 (×2), 512 (×3), 611* (×3), 617 (×3), 661, 701. Those marked * are infrared-active. The lowest one's kinetic energy is 96% Zn, and the highest one's 100% O. With the field that a long polar wave brings, the highest frequency in any direction is 723 cm⁻¹, and that vibration's kinetic energy is 71% O and 26% Cr."]}, "run_times": {"this_calculation": ["Our DFT code, PBE0 DFPT Γ-point phonons with their ground state (28 atoms, 18 k-points, spin-polarised): 27 min on 32 vCPUs (AMD EPYC).", "Our DFT code, PBE0 single point (28 atoms, 3×3×3 k-mesh, spin-polarised): 4.2 min on 16 vCPUs (Intel Xeon).", "Our DFT code, PBE0 DFPT permittivity and Born charges with their ground state (28 atoms, 3×3×3 k-mesh, spin-polarised): 8.8 min on 32 vCPUs (AMD EPYC).", "Together these used 20 vCPU-hours."]}}